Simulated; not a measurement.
{"formula": "HfPdGe", "space_group": "P-62m", "property": "band gap", "method": {"name": "HSE06, without phonons or spin–orbit coupling, but for the values that name the coupling", "program": "dft", "known_error": "In our tests HSE06 closed several narrow gaps, of up to 0.3 eV, and an optical one of 0.75 eV. A zero can also be false where the real crystal has a lower symmetry."}, "caution": "The crystal's structure or ground state is in some doubt; see the notes after the results.", "values": {"band_gap_eV": 0.0, "band_gap_with_spin_orbit_eV": 0.0}, "structure": {"cell": {"a": 6.759, "c": 3.832}, "sites": [["Hf", "3f", 0.4116, 0, 0], ["Pd", "3g", 0.7404, 0, 0.5], ["Ge", "1a", 0, 0, 0], ["Ge", "2d", "1/3", "2/3", 0.5]], "relaxed_in": "r²SCAN", "starting_structure": "a calculated one from the Alexandria database"}, "ground_state": {"method": "r²SCAN", "program": "dft", "energy_above_hull_meV_per_atom": 37, "band_gap_eV": 0.0, "band_gap_with_spin_orbit_eV": 0.0, "magnetic_order": "none"}, "notes_on_the_results": {"notes": ["The valence and conduction bands overlap, by at least 0.67 eV.", "When HSE06 is made self-consistent with spin–orbit coupling, any gap is still under 0.05 eV.", "The remaining notes are on the crystal's structure and ground state.", "The crystal lies 37 meV per atom above another structure of this formula, one built by analogy with a form of HfPtGe, in space group Pnma.", "Another structure of this formula, one from the Materials Project in space group P2_1/m, lies 34 meV per atom below the crystal."]}, "run_times": {"this_property": ["HSE06 single point with band energies (9 atoms, 112 k-points, bands at 7 k-points): 58 s on 16 vCPUs (Intel Xeon).", "HSE06+SOC single point with band energies (9 atoms, 112 k-points, bands at 4 k-points): 5.6 min on 32 vCPUs (AMD EPYC).", "Together these used 3.2 vCPU-hours."]}}